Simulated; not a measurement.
{"formula": "CaCO3", "space_group": "Pnma", "property": "orbital make-up of the electronic states", "method": {"name": "r²SCAN, with Löwdin's projections of the states", "program": "our DFT code", "known_error": "In our tests on 61 crystals, our DFT code and VASP agreed within 0.05 eV on a centre and 1 point on a share nine times in ten, but another choice of orbitals often changes a share by 10 to 60% of itself, and typically moves a centre by 0.1 eV, or by 0.3 for an early metal's d and 0.7 for a metal's p."}, "notes": ["Our DFT code projects the states on free atoms' orbitals, made orthogonal by Löwdin's method, and our own script averages over energy, so counts and shares are approximate.", "A shell's centre is the mean energy of the middle 80% of its filled states, over all its element's atoms, and its marks are the means around their 10% and 90% points. Its count includes its share of the bonds, so a formally empty shell has one too.", "What a shell has below the lowest energy that is counted, as in the 2s bands of N, O and F, is left out, so its count can be short.", "Energies are from the valence-band top, and states are counted down to −12 eV. A shell may have gaps between its marks, so its centre is a mean and needn't be a level. Weight in a distant band can pull a mark far out, and the centre too.", "The shares of the highest filled and the lowest empty state are means over any states that are degenerate with them. Those within 0.3 eV can differ, since a flatter band nearby can outweigh that state.", "The rest of the states lies in shells that aren't named, such as most elements' outer s, or in no orbital, as between the atoms. Most metals' empty p shells aren't projected on, so their neighbours' counts and shares take in part of that weight.", "The empty d shell of Ca is projected on for the shares, and not for the counts.", "The d shell of Ca is wide enough to take in part of the neighbours' states, so its weight in the filled states can be too high.", "The remaining notes are on the crystal's structure and ground state.", "A crystal with this formula and space group has been made, but this one began from another, predicted structure, and needn't have the same arrangement of atoms.", "The gap in r²SCAN is typically 20 to 30% too narrow, by our tests."], "structure": {"cell": {"a": 6.592, "b": 8.487, "c": 4.436}, "sites": [["Ca", "4a", 0, 0, 0], ["C", "4c", 0.1324, 0.25, 0.4756], ["O", "4c", 0.0357, 0.25, 0.2258], ["O", "8d", 0.181, 0.1178, 0.5993]], "relaxed_in": "r²SCAN", "starting_structure": "a calculated one from the Materials Project"}, "values": {"filled_shells": {"C 2p": {"electrons_per_atom": 1.4, "centre_eV": -5.94, "lower_mark_eV": -6.4, "upper_mark_eV": -5.3}, "O 2p": {"electrons_per_atom": 4.9, "centre_eV": -3.08, "lower_mark_eV": -6.9, "upper_mark_eV": -0.6}}, "shares_within_0.3_eV_of_the_valence_band_top_percent": {"O 2p": 97, "Ca 3d": 2, "the rest": 1}, "shares_within_0.3_eV_of_the_conduction_band_bottom_percent": {"C 2p": 47, "O 2p": 26, "Ca 3d": 21, "the rest": 6}, "shares_of_the_highest_filled_state_percent": {"O 2p": 99, "the rest": 1}, "shares_of_the_lowest_empty_state_percent": {"C 2p": 46, "O 2p": 24, "Ca 3d": 24, "the rest": 7}}, "ground_state": {"method": "r²SCAN", "program": "our DFT code", "energy_above_hull_meV_per_atom": 13, "magnetic_order": "none"}, "notes_on_the_results": {"notes": ["The remaining notes are on the crystal's structure and ground state.", "The crystal lies 13 meV per atom above another structure of this formula, a measured one (COD 9000965) in space group R-3c."]}, "run_times": {"this_property": ["Our DFT code, r²SCAN single point with density of states, 2 runs (20 atoms, 72 k-points, 819-point k-mesh for the density of states): 11 to 12 s each on 16 vCPUs (AMD EPYC).", "Of these, the runs added for the analysis of the shells (methods run: r²SCAN) used 2.9 vCPU-minutes.", "Of these, the runs added for the analysis of the band edges (methods run: r²SCAN) used 3.2 vCPU-minutes.", "A calculation may also rest on runs that weren't added for it."]}}